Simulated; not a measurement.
{"formula": "Y4Si2O7S3", "space_group": "I4_1/amd", "property": "point defect", "of": {"defect": "F on S's site", "site": ["S", "4a", 0, 0.75, 0.125]}, "method": {"name": "r²SCAN supercell at one k-point, searched from several starting structures in PBEsol, corrected for its size, and set against HSE06's band edges", "program": "VASP 6.6.1, with our DFT code for the band edges and the permittivity, and pydefect 0.10.1 for the correction"}, "notes": ["Charges from +1 to −1 were calculated, in a supercell of 64 atoms whose images lie 10.7 Å apart. There, at one mean-value k-point, away from Γ, VASP relaxed twelve defect structures with PBEsol, and then, with r²SCAN, the best at each charge that the defect held. A relaxation stops, often at its first step in the second functional, once it is predicted to gain under 4 meV more in the first or 8 meV in the second, and that gain is counted. One that runs out of steps may have up to 50 meV left. The size correction (after Kumagai and Oba) uses a static permittivity of 16.4 to 19.5 by axis. Of three sites it is on the one that is lowest at a charge of +1, by 0.67 and 0.78 eV in PBEsol. Its other charges were started only there, and on another site its levels may differ.", "The remaining notes are on the crystal's structure and ground state.", "The gap in r²SCAN is typically 20 to 30% too narrow, by our tests."], "caution": "Some of these results are doubtful; see the notes after them.", "structure": {"origin_choice": 2, "cell": {"a": 11.674, "c": 13.638}, "sites": [["Y", "16g", 0.1718, 0.4218, 0.875], ["Y", "16h", 0, 0.0136, 0.3409], ["Si", "16h", 0, 0.1249, 0.0961], ["O", "8e", 0, 0.25, 0.1482], ["O", "16h", 0, 0.0178, 0.1738], ["O", "32i", 0.1224, 0.1089, 0.0415], ["S", "4a", 0, 0.75, 0.125], ["S", "4b", 0, 0.25, 0.375], ["S", "16f", 0.3535, 0, 0]], "relaxed_in": "r²SCAN", "starting_structure": "a measured one from the Crystallography Open Database"}, "values": {"host_band_gap_eV": 3.53, "stable_charges": [1, 0], "transition_levels": [{"charges": "+1/0", "above_valence_band_eV": 3.47, "below_conduction_band_eV": 0.06, "kind": "shallow donor"}], "formation_energy_with_fermi_level_at_valence_band_top_eV": {"+1": -1.85, "0": 1.62}, "formation_energy_with_fermi_level_in_mid_gap_eV": -0.09, "growth_for_these_energies": {"favours_the_defect": "most", "chemical_potentials_from_elements_at_0_K_eV": {"F": -4.88, "S": -1.78}, "in_equilibrium_with": ["elemental Si", "solid Y₂SiO₄S (structure by analogy)", "solid YSF from the Materials Project", "solid Y₃Si₃O₁₀F from the Materials Project"]}}, "ground_state": {"method": "r²SCAN", "program": "our DFT code", "energy_above_hull_meV_per_atom": 0, "magnetic_order": "none"}, "notes_on_the_results": {"notes": ["Aligned by the mean electrostatic potential, HSE06's valence-band top lies 0.43 eV below r²SCAN's, and its conduction-band bottom 0.13 eV above r²SCAN's, whose gap is 2.97 eV with the supercell's settings. Unless it is said below, a deep level stays put while those edges move, so its depth changes by that edge's shift.", "The level (+1/0) is shallow: no deeper state of its electron was found by a search that began in PBEsol, and a hydrogen-like model with a calculated band mass of 1.5 free-electron masses binds it by roughly 0.061 eV.", "At a charge of +1, it has 2 Y at 2.35 Å, 7 O at 2.62 to 3.20 Å and 3 Si at 3.06 to 3.44 Å, where S had 4 Y at 2.84 Å, 12 O at 3.15 to 3.20 Å and 4 Si at 3.35 Å (of which 2 Y are now 3.52 Å away, 1 Si is now 3.62 Å away and 5 O are now 3.37 to 3.78 Å away), and lies 0.7 Å off the site.", "At a charge of −1 the extra electrons spread widely from each of the search's usual starting structures that settled in PBEsol, whose conduction band lies too low. So four distorted starting structures were relaxed again at a k-point where that band lies 0.40 eV higher. None gave a settled structure with those electrons localised in the gap. A DX centre isn't ruled out.", "F₂ and O₂ are taken as no richer than at 1000 K and 1 bar, and all else is at 0 K. With the Fermi level less than 1.85 eV above the valence-band top its energy is below zero, so it would form until it had pushed the Fermi level back.", "Only the nearest neighbours are listed, so longer bonds may be left out. HSE06 often makes so wide a gap too narrow, by a few tenths of an eV or, in the widest, by over 2 eV, so levels may lie further from one edge or both than is given, and one just inside the true gap may be missed. The edges' error also passes into the formation energies of charged states, and of those with a shallow or localised carrier."], "on_the_method": {"known_error": "Twenty donors' levels were 0.15 eV from measured ones on average, but the seven deeper than 0.1 eV were 0.4 off and the worst 1.4; formation energies were 0.5 eV off for Schottky and Frenkel pairs, nearly all in halides, and a like calculation of neutral oxygen vacancies was 0.8 eV off."}}, "run_times": {"this_property": ["Our DFT code, r²SCAN single point (64 atoms, 16 k-points): 24 s on 4 vCPUs (Intel Xeon 6975P-C).", "Our DFT code, HSE06 single point with band energies (64 atoms, 16 k-points, bands at 1 k-point): 4.5 min on 32 vCPUs (AMD EPYC).", "Our DFT code, r²SCAN single point with band energies (64 atoms, 3×3×3 k-mesh, bands at 4 k-points): 14 s on 16 vCPUs (AMD EPYC).", "Our DFT code, r²SCAN DFPT Γ-point phonons, permittivity and Born charges with their ground state (64 atoms, 16 k-points, further k-points of its own for the field's response): 3.7 min on 16 vCPUs (AMD EPYC).", "pydefect, finite-size charge corrections, 11 runs: 2 to 3 s each on 4 vCPUs (AMD EPYC), summing to 25 s.", "Its runs, timed or not, include those on the perfect crystal, and any on an element, but not those behind its hull of competing phases."]}}